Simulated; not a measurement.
{"formula": "La4PtSeS2", "space_group": "P2/m", "property": "band gap", "method": {"name": "HSE06, without phonons or spin–orbit coupling", "program": "dft", "known_error": "In our tests HSE06 closed several narrow gaps, of up to 0.3 eV, and an optical one of 0.75 eV. A zero can also be false where the real crystal has a lower symmetry."}, "notes": ["The calculation keeps the crystal's symmetry, so it could miss a gap that needs orbitals or charges to order, or atoms to pair."], "structure": {"cell": {"a": 7.364, "b": 4.157, "c": 7.42, "beta": 109.8}, "sites": [["La", "2m", 0.2633, 0, 0.7534], ["La", "2n", 0.2464, 0.5, 0.2401], ["Pt", "1a", 0, 0, 0], ["Se", "1f", 0, 0.5, 0.5], ["S", "1e", 0.5, 0.5, 0], ["S", "1g", 0.5, 0, 0.5]], "relaxed_in": "r²SCAN+rVV10", "starting_structure": "a calculated one from the Alexandria database"}, "values": {"band_gap_eV": 0.0, "band_gap_with_spin_orbit_eV": null}, "ground_state": {"method": "r²SCAN+rVV10", "program": "dft", "energy_above_hull_meV_per_atom": 48, "band_gap_eV": 0.0, "band_gap_with_spin_orbit_eV": 0.0, "magnetic_order": "none"}, "notes_on_the_results": {"notes": ["HSE06 with spin–orbit coupling wasn't run, since so plain a metal would have no gap with it either."]}, "run_times": {"this_property": ["HSE06 single point with band energies (8 atoms, 80 k-points, bands at 11 k-points): 32 s on 16 vCPUs (AMD EPYC).", "HSE06 single point (8 atoms, 80 k-points): 24 s on 16 vCPUs (AMD EPYC).", "Together these used 15 vCPU-minutes."]}}